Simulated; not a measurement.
{"formula": "LaSnSbO6", "space_group": "P312", "property": "large polarons", "method": {"name": "r²SCAN, by Fröhlich's model and Feynman's solution of it, from the band masses, the Born charges and the vibrations at Γ", "program": "dft", "known_error": "In our tests on six simple semiconductors and halides, the electrons' coupling lay within 20% of the value that follows from measurements in five (listed by Devreese, arXiv:cond-mat/0004497) and was half of it in CuCl (whose measured phonon we took from memory), and holes, edges of d or f bands and compounds of Pb, Bi or Po weren't tested."}, "notes": ["Spin–orbit coupling is left out. Where an edge is made of the levels of Sn or Sb, other than s levels, it can change that carrier's mass severalfold, and the other values change with the mass.", "Masses are in electron masses, at the polar phonons' energy from each band edge, and α is the Fröhlich coupling. The model leaves out short-range forces, which can trap a carrier whatever its α.", "Here k is in the reciprocal vectors of the cell that is given.", "The remaining notes are on the crystal's structure and ground state.", "The gap in r²SCAN is typically 20 to 30% too narrow, by our tests."], "caution": "Some of these results are doubtful; see the notes after them.", "values": {"electron_frohlich_coupling": 2.17, "electron_polaron_binding_meV": 128, "electron_polaron_mass_m_e": 0.71, "hole_frohlich_coupling": null, "hole_polaron_binding_meV": null, "hole_polaron_mass_m_e": null, "mean_longitudinal_polar_phonon_meV": 57}, "structure": {"cell": {"a": 5.343, "c": 5.206}, "sites": [["La", "1a", 0, 0, 0], ["Sn", "1d", "1/3", "2/3", 0.5], ["Sb", "1f", "2/3", "1/3", 0.5], ["O", "6l", 0.3731, 0.0105, 0.2858]], "relaxed_in": "r²SCAN", "starting_structure": "a calculated one, made by putting other elements into a structure from the Materials Project or the Crystallography Open Database and relaxing it with the learned potential PET-OMat"}, "ground_state": {"method": "r²SCAN", "program": "dft", "energy_above_hull_meV_per_atom": 0, "magnetic_order": "none"}, "notes_on_the_results": {"notes": ["ε∞ is 3.69 and ε₀ is 13.6, and 1/ε∞ − 1/ε₀, as a mean over directions, is 0.198. The longitudinal polar modes that screen most lie between 20 and 85 meV. One mean stands for them only roughly.", "Electrons, at Γ: the conductivity mass is 0.46, and α uses ⟨√m⟩² = 0.47. Summed over the polar modes, α is 2.17, and with a mean phonon of 57 meV the length √(ħ/2mω) is 11.9 Å. The polaron is bound by 128 meV, and its mass is 0.71.", "Holes, at a point near k = (0.34, 0.31, 0.23): the conductivity mass is 3.4, and α uses ⟨√m⟩² = 4.8. Summed over the polar modes, α is 6.84, and with a mean phonon of 58 meV the length √(ħ/2mω) is 3.7 Å. The polaron is bound by 457 meV, and its mass is 240. With the band's anisotropy, the coupling is taken to add to the polaron's mass as α = 9.16 would in a round band. By direction and band, the masses run from about 1.6 to 14 or more, so one mass stands for them only roughly. The polaron's binding and mass are unsure, since so strongly coupled a carrier may well trap itself and hop, which a large polaron's model doesn't describe. None of these numbers for the holes counts as a value, since in r²SCAN another valley at a point near k = (0.25, 0, 0), or a flat stretch of the band, lies within 0.05 eV of their edge, and the model leaves that out."]}, "run_times": {"this_property": ["r²SCAN DFPT Γ-point phonons, permittivity and Born charges with their ground state (9 atoms, 81 k-points, further k-points of its own for the field's response): 61 s on 4 vCPUs (Intel Xeon Platinum 8488C).", "r²SCAN single point with band energies, 4 runs (9 atoms, 81 k-points): from 9 s (bands at 12 k-points) to 22 s (bands at 197 k-points) on 4 vCPUs (AMD EPYC), summing to 54 s.", "Together these used 7.7 vCPU-minutes."]}}